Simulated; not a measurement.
{"formula": "GeSi", "space_group": "F-43m", "property": "point defect", "of": {"defect": "Al on Ge's site"}, "method": {"name": "DD-RSH-CAM supercell at one k-point, with the atoms relaxed from where r²SCAN left them after a search in PBEsol, and corrected for its size, with r²SCAN's changes of energy in a larger supercell of 128 atoms", "program": "VASP 6.6.1, with our DFT code for the band gap and the permittivities, and pydefect 0.10.1 for the correction", "known_error": "Four deep acceptors' levels were 0.4 to 1.2 eV deeper than measured; those tests had no larger supercell and no relaxation in the hybrid. This method failed a later check on impurities of many sorts, though it would have passed without the cases in Ge. It missed 6 of 24 measured levels, and we allowed at most a fifth. With each missed one put at a band edge, it was off by 19% of the gap on average, and a guess of mid-gap by 28%. That leaves out 82 more, which it hadn't settled or hadn't been run for. Of the 17 in hosts other than Ge it missed 3, and was off by 14%, against that guess's 25%."}, "notes": ["Charges from +1 to −1 were calculated, in a supercell of 54 atoms whose images lie 11.8 Å apart. There, at one mean-value k-point, away from Γ, VASP relaxed eight defect structures with PBEsol, and then, with r²SCAN, the best at each charge that the defect held. A relaxation stops, often at its first step in the second functional, once it is predicted to gain under 4 meV more in the first or 8 meV in the second, and that gain is counted. One that runs out of steps may have up to 50 meV left. The size correction (after Kumagai and Oba) uses a static permittivity of 13.0.", "Only the nearest neighbours are listed, so longer bonds may be left out.", "A shallow level's depth isn't the hybrid's own, since the model takes its mass and permittivity from the study in r²SCAN."], "caution": "Some of these results are doubtful; see the notes after them.", "values": {"host_band_gap_eV": 1.01, "stable_charges": [0, -1], "transition_levels": [{"charges": "0/-1", "above_valence_band_eV": 0.03, "below_conduction_band_eV": 0.97, "kind": "shallow acceptor"}]}, "structure": {"cell": {"a": 5.545}, "sites": [["Ge", "4a", 0, 0, 0], ["Si", "4c", 0.25, 0.25, 0.25]], "relaxed_in": "r²SCAN", "starting_structure": "a calculated one from the Materials Project"}, "ground_state": {"method": "r²SCAN", "program": "our DFT code", "energy_above_hull_meV_per_atom": 13, "magnetic_order": "none"}, "notes_on_the_results": {"notes": ["VASP then relaxed the perfect cell and two of the defect's structures in DD-RSH-CAM, on the same lattice. The perfect cell's atoms hardly moved. The valence-band top is the perfect cell's highest level, moved by r²SCAN's step from its k-point to the true top, and the gap of 1.0 eV is DD-RSH-CAM's by our DFT code. DD-RSH-CAM's share of exact exchange falls from 100% at short range to 8% at long range, which is the inverse of the crystal's electronic permittivity, and is half way between at 0.4 Å.", "With r²SCAN, VASP also relaxed the states that are stable or nearly so in a larger supercell, of 128 atoms whose images lie 15.7 Å apart, and corrected them likewise. That changed their energies by −0.01 eV at −1. DD-RSH-CAM wasn't run in that cell, and its energies at those charges are given the same changes.", "As the Fermi level rises through the gap, the defect's charge goes from 0 to −1. (0/−1) is shallow: no deeper state of its hole was found, and a hydrogen-like model with a calculated band mass of 0.4 free-electron masses binds it by roughly 0.032 eV. No positive state was found to be stable in the gap.", "Counting from the valence-band top, the study from r²SCAN's energies, in HSE06's gap of 1.1 eV, has (0/−1) shallow, about 0.032 eV from the valence-band top by a hydrogen-like model.", "At a charge of −1, it has 4 Si at 2.40 Å, where Ge had 4 Si at 2.40 Å.", "In DD-RSH-CAM some of the charge is in a band at a charge of 0, so that state is left out.", "The defect's own relaxation in DD-RSH-CAM gained 0.00 eV at −1.", "These further numbers aren't settled. A state at a charge of 0 isn't counted, since some of the charge is in a band. If it is counted, then by DD-RSH-CAM's own states, at 0 and −1, (0/−1) lies 0.22 eV above the valence-band top. The energy of so spread a hole depends on the cell. At its one k-point, the perfect crystal's highest filled level lies 0.18 eV below the valence-band top, and the hole gains up to 0.14 eV by exchange with itself.", "Another form of this crystal is 5 meV per atom lower, so this one may be unstable to a distortion that this supercell can't hold.", "The functionals r²SCAN, HSE06 and DD-RSH-CAM agree that this defect can turn negative (an acceptor level), and that it is stable at a charge of 0 and −1. A level counts here however deep it is, and needn't dope the crystal. The one level that can be compared is (0/−1): r²SCAN, HSE06 and DD-RSH-CAM make it shallow by the same hydrogen-like model, and differ by under 1% of the gap. These results aren't independent: each hybrid starts from r²SCAN's structures and spins and tries no other charge, and r²SCAN takes HSE06's band edges.", "Across a series of dopants on Ge's site in this crystal, r²SCAN, HSE06 and DD-RSH-CAM mostly agree on the trend of the levels that all three give as values. Among 18 dopants, 131 pairs of those levels have the same charges and lie at least 5% of the gap apart in some functional, and all three put 125 of these pairs in the same order. That leaves out any level that one of them doesn't settle, on which they may agree less. On whether a dopant can turn positive, negative, both or neither anywhere in the gap, they agree for 22 of the 24 whose stable charges all three give.", "The remaining notes are on the crystal's structure and ground state.", "At its size, the gap in r²SCAN is typically 20 to 40% too narrow, by our tests, and can be under half the real one."]}, "run_times": {"this_property": ["Our DFT code, r²SCAN DFPT permittivity and Born charges with their ground state (2 atoms, 7×7×7 k-mesh, 10×10×10 k-mesh for the density and further k-points of its own for the field's response): 20 s on 4 vCPUs (Intel Xeon Platinum 8488C).", "Our DFT code, RPA@r²SCAN dielectric matrix at one q-point with its ground state (2 atoms, 2×2×2 k-mesh, 383 empty bands, 150 eV screening cutoff): 2 s on 4 vCPUs (AMD EPYC).", "Our DFT code, DD-RSH-CAM single point (2 atoms, 7×7×7 k-mesh): 4 s on 16 vCPUs (AMD EPYC).", "Our DFT code, DD-RSH-CAM's screened stand-in single point with band energies (2 atoms, 7×7×7 k-mesh, bands at 3 k-points): 7 s on 16 vCPUs (AMD EPYC).", "Our DFT code, r²SCAN single point (2 atoms, 6×6×6 k-mesh): 2 s on 4 vCPUs (AMD EPYC 9R05).", "Our DFT code, HSE06 single point with band energies (2 atoms, 7×7×7 k-mesh, bands at 3 k-points): 6 s on 16 vCPUs (AMD EPYC).", "Our DFT code, r²SCAN single point with band energies (2 atoms, 432 k-points, bands at 4 k-points): 3 s on 4 vCPUs (Intel Xeon 6975P-C).", "Our DFT code, r²SCAN DFPT Γ-point phonons, permittivity and Born charges with their ground state (2 atoms, 7×7×7 k-mesh, 10×10×10 k-mesh for the density and further k-points of its own for the field's response): 12 s on 4 vCPUs (Intel Xeon 6975P-C).", "pydefect, finite-size charge corrections, 9 runs: 1 to 4 s each on 4 vCPUs (AMD EPYC), summing to 19 s.", "Its runs, timed or not, include those on the perfect crystal, and the semilocal search for the defect's structures."]}}